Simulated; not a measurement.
{"formula": "AgCuSe", "space_group": "Cm", "property": "band gap under pressure", "method": {"name": "r²SCAN+rVV10, from cells of slightly less and more volume with the shape and atoms relaxed, at 0 K", "program": "dft", "known_error": "In our tests of r²SCAN on nine mostly stiff crystals without moments, the gap's dE/d ln V was on average 1.0 eV from the measured one and its dE/dP 7 meV per GPa, though a soft crystal's error per GPa can be many times that."}, "notes": ["The remaining notes are on the crystal's structure and ground state.", "r²SCAN+rVV10 puts Cu's and Ag's filled d levels too high, so such a compound's gap is typically 0.6 to 1.1 eV too narrow, and can close."], "caution": "Some of these results are doubtful; see the notes after them.", "values": {"gap_slope_with_pressure_meV_per_GPa": -5.3, "gap_slope_with_log_volume_eV": 0.22, "least_direct_gap_slope_with_log_volume_eV": null, "hydrostatic_bulk_modulus_GPa": 40.6}, "structure": {"cell": {"a": 8.684, "b": 4.201, "c": 7.706, "beta": 120.92}, "sites": [["Ag", "2a", 0, 0, 0], ["Ag", "2a", 0.2197, 0, 0.8228], ["Cu", "2a", 0.4972, 0, 0.7479], ["Cu", "2a", 0.7098, 0, 0.5901], ["Se", "2a", 0.2161, 0, 0.464], ["Se", "2a", 0.7366, 0, 0.0749]], "relaxed_in": "r²SCAN+rVV10", "starting_structure": "a calculated one from the Alexandria database"}, "ground_state": {"method": "r²SCAN+rVV10", "program": "dft", "energy_above_hull_meV_per_atom": 64, "band_gap_eV": 0.49, "magnetic_order": "none"}, "notes_on_the_results": {"notes": ["With 2% less and more volume (steps of 0.02 in ln V), and the shape and atoms relaxed, the pressure changes by +0.89 and −0.73 GPa, which is a bulk modulus of 40.6 GPa. Each 1% of volume changes a by 0.18%, b by 0.17% and c by 0.50%, and the angles too.", "The r²SCAN+rVV10 gap changes by −2 meV when squeezed and by +7 meV when stretched, so dE/d ln V is 0.22 eV and dE/dP is −5.3 meV per GPa. The two sides differ, so that slope is rough.", "The least direct gap changes by +12 meV when squeezed and by −2 meV when stretched. Those make no single slope. The squeezed side alone gives a dE/d ln V of −0.60 eV and the stretched side −0.11, and neither counts as a result.", "A slope of under 1 eV in the volume is within the method's error, so even its sign is unsure.", "The remaining notes are on the crystal's structure and ground state.", "Another structure of this formula, one from Alexandria in space group C2/m, lies 41 meV per atom below the crystal."]}, "run_times": {"this_property": ["r²SCAN+rVV10 relaxation in a fixed cell, 9 runs (6 atoms, 324 k-points): from 10 s (3 steps) to 50 s (4 steps) on 16 vCPUs, summing to 3.0 min.", "r²SCAN+rVV10 single point with band energies, 3 runs (6 atoms, 200 k-points, bands at 78 k-points): 12 s each on 4 vCPUs (AMD EPYC), summing to 36 s.", "Together these used 50 vCPU-minutes."]}}